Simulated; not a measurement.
{"formula": "Ti5Mn4Ru", "space_group": "P4/mmm", "property": "electric field gradients and quadrupole couplings", "method": {"name": "r²SCAN", "program": "dft", "known_error": "In our tests on 74 crystals, none a known magnet or with a U, 83 quadrupole couplings lay typically 10% from the measured ones, but small ones can be far off, and in four salts with nearly degenerate d orbitals Fe's Mössbauer splittings were mostly 1.6 to 3 times too large."}, "notes": ["The gradients are for atoms at rest. Vzz is the tensor's principal value of largest size. A coupling is the size of eQVzz/h, for the isotope's tabulated quadrupole moment Q (Stone, IAEA, INDC(NDS)-0833, 2021). A site's number counts its element's sites in the structure's order.", "The gradients are those of the magnetic state, whose order, uneven filling of the orbitals or slight distortion can give a site a gradient or an asymmetry that the structure's symmetry forbids. Where it makes a site's atoms differ, the largest is given. An NQR line leaves out the hyperfine field of that order, which would split it.", "The remaining notes are on the crystal's structure and ground state.", "r²SCAN can give a metal moments that are too large, or that the real one lacks, and can choose the wrong order."], "caution": "Some of these results are doubtful; see the notes after them.", "structure": {"cell": {"a": 3.033, "c": 15.149}, "sites": [["Ti", "1a", 0, 0, 0], ["Ti", "2g", 0, 0, 0.201], ["Ti", "2g", 0, 0, 0.3985], ["Mn", "2h", 0.5, 0.5, 0.1003], ["Mn", "2h", 0.5, 0.5, 0.2982], ["Ru", "1d", 0.5, 0.5, 0.5]], "relaxed_in": "r²SCAN", "starting_structure": "a calculated one from the Alexandria database"}, "values": {"sites": {"Ti1": {"Vzz_1e21_V_per_m2": -0.01}, "Ti2": {"Vzz_1e21_V_per_m2": 0.29, "asymmetry": 0.0, "isotope": "49Ti", "quadrupole_coupling_size_MHz": 1.76, "highest_NQR_line_MHz": 0.377}, "Ti3": {"Vzz_1e21_V_per_m2": -0.29, "asymmetry": 0.0, "isotope": "49Ti", "quadrupole_coupling_size_MHz": 1.73, "highest_NQR_line_MHz": 0.37}, "Mn1": {"Vzz_1e21_V_per_m2": -0.16, "asymmetry": 0.0, "Vzz_axis": "along c", "isotope": "55Mn", "quadrupole_coupling_size_MHz": 1.29, "highest_NQR_line_MHz": 0.387}, "Mn2": {"Vzz_1e21_V_per_m2": 0.21, "asymmetry": 0.0, "Vzz_axis": "along c", "isotope": "55Mn", "quadrupole_coupling_size_MHz": 1.69, "highest_NQR_line_MHz": 0.508}, "Ru": {"Vzz_1e21_V_per_m2": 0.59, "asymmetry": 0.0, "isotope": "101Ru", "quadrupole_coupling_size_MHz": 6.53, "highest_NQR_line_MHz": 1.96}}}, "ground_state": {"method": "r²SCAN", "program": "dft", "energy_above_hull_meV_per_atom": 2, "magnetic_order": "ferrimagnetic", "kind_of_order_is_decided_in_this_method": false}, "notes_on_the_results": {"notes": ["At Mn1, a coarser mesh of k-points changes the gradient by 6%.", "By Löwdin's projections, Mn1's d orbitals hold 5.91 electrons, and dxy + dx²−y² − (dxz + dyz)/2 − dz² is +0.01, with z along the axis of Vzz; Mn2's d orbitals hold 5.95 electrons, and dxy + dx²−y² − (dxz + dyz)/2 − dz² is −0.01, with z along the axis of Vzz. These counts move charge from anions to cations, so they compare only between sites with like neighbours, and to about 0.03 electron. A positive imbalance makes Vzz more positive, but uneven p orbitals, which aren't counted, often outweigh it.", "At Ti1, Ti2, Ti3 and Ru, a coarser mesh of k-points may change the gradient by up to a quarter, or by 0.04 × 10²¹ V/m² where it is small.", "At Ti1 the asymmetry comes out as 0.00, and 49Ti's coupling and highest NQR line as 0.061 and 0.013 MHz. Only Vzz is given as a value, and it shows only that the gradient is near zero, since in a metal so small a one may be mostly the k-mesh's noise.", "The remaining notes are on the crystal's structure and ground state.", "The magnetic order is undecided, since the lowest states are too close to rank with confidence."]}, "run_times": {"this_property": ["r²SCAN single point with electric field gradients, 2 runs (10 atoms, spin-polarised): 55 s (1,350 k-points) and 89 s (2,888 k-points) on 16 vCPUs (AMD EPYC).", "r²SCAN single point (10 atoms, 676 k-points, spin-polarised): 26 s on 16 vCPUs (AMD EPYC).", "Together these used 45 vCPU-minutes."]}}